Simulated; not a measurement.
{"defect": "Ge in place of Si", "place": "3.3 Å into the amorphous SiO₂ from interface 2, strained Si₀.₇₅Ge₀.₂₅(001) under SiO₂", "stack": "SiO₂ on strained Si₀.₇₅Ge₀.₂₅(001)", "series": ["Ge on the Si site of amorphous SiO₂ in a stack of SiO₂ on strained Si₀.₇₅Ge₀.₂₅(001), by its depth at interface 2, strained Si₀.₇₅Ge₀.₂₅(001) under SiO₂"], "model": "The clean cell has 208 atoms and is 10.9 × 10.9 Å in the plane. It repeats 18 Å of Si₀.₇₅Ge₀.₂₅ and 12 Å of amorphous SiO₂, with no vacuum. In the plane the Si₀.₇₅Ge₀.₂₅ has r²SCAN's lattice constant of Si (a = 5.444 Å). The alloy is ordered, but its atoms that bond to the film's anions are all Si, and so are those that bear H. Its band edges are those of a 16-atom cell of another order, which in r²SCAN lay within 0.06 eV (about 10% of the gap) of the mean of six random 64-atom ones. The film is one small, fully bonded network of about 2.2 g/cm³, which stands in for the glass. The channel's atoms with one, two and three bonds to O number 2, 5 and 2 at interface 1, and 2, 5 and 0 at interface 2. The cell has the bonds of a model of SiO₂ on Si(001). That is one of 48 networks that were annealed by switching bonds under a model of springs, with six H atoms on chosen sorts of site. The learned potential PET-MAD relaxed the lowest, and r²SCAN chose among eight for a low energy, a clean gap, a small field in the channel and a usual density. The cell was aged until 47 anneals and pushes with PET-MAD proposed nothing that r²SCAN put 0.01 eV lower. r²SCAN then relaxed its atoms and its period. A real interface has many local structures, and this is only one. The disorder of so small a cell leaves a built-in field of about 0.5 V/nm in the film, in HSE06, which shifts its levels with depth. The alloy's order has two planes of pure Si and two of half Ge in turn, which a trend with depth will follow. The three planes beside interface 2 have no Ge.", "method": "Plane-wave PAW DFT in our DFT code, with waves that fade out about a cutoff of 510 eV and end at 561, the one k-point (¼, ¼, ¼) and 0.01 eV of Gaussian smearing. The meta-GGA r²SCAN and the screened hybrid HSE06 each relaxed all the atoms, at a fixed lattice. The learned potential PET-MAD, which knows no charge, relaxed 44 starts near this site and proposed 10 forms. Rough neutral single points, and then the relaxed states' orbitals, suggested which charges could be stable with the Fermi level between about -1.6 and 2.5 eV on HSE06's scale below. No charge past ±4 was tried, nor past ±2 in a cell that differs from the clean one only by an O atom or an added H. r²SCAN relaxed the likeliest forms, and some that were built by rule, with the charge 0, −1 or −2. In each charge that it held, it also relaxed any new form among the lowest two that another learned potential found from those forms and 32 or more distortions. That search had two rounds, whose starts and forms are counted together, repeats included. The second had more and other distortions, and handed up to twice as many forms to r²SCAN. HSE06 relaxed the lowest of them and further starts, with the charge 0 or −1. Each charge's lowest state was then solved again, in every functional, with a free spin and a search for lower electronic states. A charge counts only if it stays at the defect. Its periodic images are removed by this study's own solution of Komsa and Pasquarello's model, with a Gaussian charge and a fitted dipole between layers of calculated permittivity, lined up at the far atoms. As a check, HSE06 relaxed each state again in a cell of twice the area, without that search. A layer's band edges are calculated apart, in the same functional on a k-mesh, and lined up by the potential at its inner atoms. They are the bulk material's, and lack a thin layer's confinement, though a monolayer's are those of the lone sheet. A crystal's have r²SCAN's shift from spin–orbit coupling, which nothing else has, and a glass's lie in the tails of its bands. No energy has vibrations or temperature.", "known_errors": "Against 10 measured levels of dangling bonds at Si and SiC under SiO₂, HSE06 was 0.58 eV off on average (28% of the gap). That failed our check, as it did no better between like cases than predicting no change. On Si its +1/0 levels were on average 0.31 eV too low (28%), and its 0/−1 levels 0.13 eV too high (12%). On SiC those of a C adatom over a second-layer C, which may not be the measured centre, were 2.01 eV too high (62%). Against 46 measured levels of main-group defects in bulk crystals, placed in the middle of such stacks' channels, HSE06 gave a value for 43, and was 0.13 eV off on average (7% of the gap). That missed our marks, but beat predicting no change between like cases. Against 24 measured levels of transition metals placed likewise, HSE06 was 0.18 eV off on average (13% of the gap). That passed our check. Against 9 measured levels in insulators, which are less surely assigned, HSE06 gave a value for 7, and was 0.54 eV off on average (8% of the insulator's calculated gap), mostly too low. That missed our marks, but beat predicting no change between like cases. Against 36 measured valence offsets at insulators, HSE06 was 0.73 eV off on average (36% of their size), mostly too low. That missed our marks, but beat predicting no change between like cases. HSE06's isotropic hyperfine couplings were a median of 22% from 9 measured ones. That missed our marks, but beat predicting no change between like cases. A 4×4 k-mesh moved r²SCAN's formation energies of seven defects by up to 0.03 eV (about 1%) in a stack on Si that is 12 Å wide, and a Si vacancy's by 0.18 eV (about 5%) in one of 11 Å. The search for forms had one round unless the method says two, and it can miss a lower one, above all in a glass. After one round, a harder search put some charge over 0.1 eV lower in r²SCAN in 18 of 70 random defects, by 0.55 eV on average (19% of those formation energies) and up to 1.3. After two, a third round did so in 8 of 50 others, by 0.47 eV on average (23% of those formation energies) and up to 1.0. A state with fewer than two unpaired electrons had our DFT code's light search for lower electronic states, and its standard one lowered none of 180 such states. In 139 defects, VASP's r²SCAN levels on the same structures differed by 0.02 eV on average (0.8% of the first layer's HSE06 gap).", "notes": ["None of the other charges that were tried gave HSE06 a deep level in that range. This cell can't show a shallow level.", "The defect may have further levels in its own layer's wider gap, since a charge whose orbital lies in the bands of Si₀.₇₅Ge₀.₂₅ can't be kept on it here."], "conventions": "Edges, levels and orbitals count from each functional's own valence edge of Si₀.₇₅Ge₀.₂₅, where that layer comes nearest to the defect. A formation energy has the Fermi level there, and exchanges atoms with Ge and Si. A solid element has its r²SCAN structure, a dense k-mesh, and no spin unless it's Cr, Mn, Fe, Co or Ni. Atoms keep their numbers in the clean stack. The near atoms' places count from the defect's centre, with z across the layers. Each is at its periodic image nearest that, so a bond may cross the cell's edge. An IAO charge is an atom's charge in our DFT code's intrinsic atomic orbitals.", "the_site_in_the_clean_stack_in_HSE06": {"atoms": [{"atom": "Si136", "bonds_angstrom": ["O 1.608", "O 1.625", "O 1.627", "O 1.631"], "bond_angles_degrees": [105.6, 105.9, 106.9, 108.1, 114.1, 116.6], "iao_charge": 1.86}]}, "band_edges_eV": {"HSE06": {"Si₀.₇₅Ge₀.₂₅": {"valence": 0.0, "conduction": 0.91}, "amorphous SiO₂": {"valence": -4.19, "conduction": 3.28}}, "HISS": {"Si₀.₇₅Ge₀.₂₅": {"valence": 0.0, "conduction": 1.17}, "amorphous SiO₂": {"valence": -4.71, "conduction": 3.83}}, "TASK": {"Si₀.₇₅Ge₀.₂₅": {"valence": 0.0, "conduction": 0.84}, "amorphous SiO₂": {"valence": -3.95, "conduction": 4.55}}, "r²SCAN": {"Si₀.₇₅Ge₀.₂₅": {"valence": 0.0, "conduction": 0.57}, "amorphous SiO₂": {"valence": -3.58, "conduction": 2.79}}, "G₀W₀ from HSE06, in the bulk crystal, on HSE06's scale, with no like correction to the defect's levels": {"known_error": "G₀W₀'s edges aren't shown to be better than the hybrids'. It has no vertex terms or vibrations, its gap of Si is 1.41 eV, or 26% over the 1.12 measured at room temperature, and a start from r²SCAN made seven crystals' gaps 6 to 15% narrower.", "Si₀.₇₅Ge₀.₂₅": {"valence": -0.55, "conduction": 0.63}}}, "lowest held charges as the Fermi level rises through the gap of Si₀.₇₅Ge₀.₂₅": {"HSE06": ["0"], "HISS": ["0"], "TASK": ["0"], "r²SCAN": ["0"]}, "charge_states": [{"charge": "0", "formation_energy_eV": {"HSE06": 3.64, "HISS": 3.81, "r²SCAN": 3.77}, "in_HSE06": {"net_spin_moment_mu_B": 0, "atoms": [{"atom": "Ge209", "bonds_angstrom": {"O150": 1.719, "O165": 1.734, "O189": 1.735, "O162": 1.741}, "bond_angles_degrees": [104.3, 106.5, 107.4, 108.7, 114.0, 116.3], "iao_charge": 1.74}], "new_bonds_angstrom": {"O150–Ge209": 1.72, "O162–Ge209": 1.74, "O165–Ge209": 1.73, "O189–Ge209": 1.73}, "largest_move_of_a_host_atom_angstrom": {"within 5 Å": 0.19, "beyond": 0.08}, "included_correction_for_periodic_images_eV": 0.0, "near_atoms_angstrom": {"Ge209": [0.0, 0.0, 0.0], "O150": [-0.89, -0.93, -1.14], "O165": [-0.87, 1.47, 0.31], "O189": [0.21, -1.06, 1.35], "O162": [1.58, 0.47, -0.55], "Si142": [2.82, 1.37, -0.05], "Si141": [-2.11, -1.04, -2.19], "Si129": [0.9, -2.4, 1.96], "Si116": [-1.17, 3.06, 0.32], "O207": [2.37, 2.57, 0.92], "O182": [-2.91, 0.36, -2.24], "O199": [1.82, -3.17, 0.87], "O156": [0.76, 2.25, 2.95], "O184": [-1.26, 0.66, 3.63], "O146": [0.07, 3.85, 1.04], "O178": [3.91, 0.45, 0.69], "Si139": [1.34, 3.33, 1.9]}}, "change of HSE06's formation energy in a cell of twice the area, eV": 0.0, "higher_forms_without_the_electronic_search": {"r²SCAN": [{"eV_higher": 0.06, "net_spin_moment_mu_B": 0, "new_bonds_angstrom": {"O150–Ge209": 1.72, "O162–Ge209": 1.76, "O165–Ge209": 1.73, "O189–Ge209": 1.73}}]}}], "to_add_to_HSE06's_formation_energies_eV": {"with Si from amorphous SiO₂ that is in equilibrium with the element O": -8.58}, "charges_tried_and_not_held": {"HSE06": {"−1": "an electron lay in the stack's own empty states, wholly or in part"}, "r²SCAN": {"−1": "an electron lay in the stack's own empty states, wholly or in part", "−2": "an electron lay in the stack's own empty states, wholly or in part"}}, "agreement_of_the_functionals": {"formation_energies_of_one_sign": "1 of 1"}, "run_times": ["r²SCAN relaxation in our DFT code, 8 runs (208 atoms): 37 to 468 s each on 16 vCPUs (AMD EPYC, Intel Xeon, Intel Xeon 6975P-C, Intel Xeon Platinum 8488C).", "search of the defect's forms with the learned potential PET-MAD, 2 runs (208 atoms): 204 to 228 s each on 16 vCPUs (AMD EPYC).", "r²SCAN single point with a search for lower states in our DFT code, 2 runs (208 atoms): 97 s each on 16 vCPUs (AMD EPYC).", "r²SCAN rough single points on the proposed forms in our DFT code, 2 runs (208 atoms): 40 to 104 s each on 16 vCPUs (AMD EPYC, Intel Xeon 6975P-C).", "relaxations with a learned potential, and not DFT, 2 runs (208 atoms): 5 to 11 s each on one shared H100.", "HSE06 relaxation in our DFT code, 3 runs (208 atoms): 213 to 1,254 s each on 16 vCPUs (AMD EPYC).", "HSE06 single point with a search for lower states in our DFT code (208 atoms): 34 s on one H100.", "HSE06 single point with a search for lower states in our DFT code (208 atoms): 751 s on 32 vCPUs (AMD EPYC).", "HISS single point with a search for lower states in our DFT code (208 atoms): 549 s on 32 vCPUs (AMD EPYC).", "HISS single point with a search for lower states in our DFT code (208 atoms): 58 s on one H200.", "TASK single point with a search for lower states in our DFT code, 2 runs (208 atoms): 91 to 266 s each on 16 vCPUs (AMD EPYC, Intel Xeon).", "HSE06 relaxation in our DFT code (416 atoms): 40 s on one H200.", "HSE06 relaxation in our DFT code (416 atoms): 669 s on 32 vCPUs (Intel Xeon)."]}